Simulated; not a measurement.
{"property": "capture of carriers at a defect's level", "host": "zinc-blende GaAs", "formula": "GaAs", "space_group": "F-43m", "defect": "Rh on a site of Ga", "symbol": "Rh_Ga", "level": "(0/-1)", "series": ["Capture at the levels of Rh_Ga in zinc-blende GaAs", "Capture at the (0/-1) level of Rh_Ga in zinc-blende GaAs, alone and with a neighbouring defect", "Capture at the (0/-1) level of defects on a site of Ga in zinc-blende GaAs", "Capture at the (0/-1) level of Rh on a cation's site, in several hosts"], "method": "Every value is calculated by DFT, and not measured, in our plane-wave PAW DFT code. Each is under its method's name: the screened hybrid HSE06; DD-r²SCAN, which is r²SCAN with a share of 1/ε∞ = 0.086 of unscreened exact exchange; the middle-range hybrid HISS; or plain r²SCAN, whose gap is too narrow. The cell has 216 sites, on r²SCAN's lattice, with one mean-value k-point and smooth cutoffs centred on 360 eV (HSE06 and HISS) and 450 eV (DD-r²SCAN and r²SCAN). The defect's runs and the band edges take large frozen cores for As. Each charge's start came from a search of many sites, shapes and spins in r²SCAN and HSE06. HSE06 relaxed those starts. To find two states that a downhill path joins, one charge's structure is then given the other charge and relaxed. Each method relaxed both states at those spins, and followed each along the line through the minima, with closed shells kept unpolarised. Lower electronic states were searched for at both minima's structures, and not at the other points. The points take a looser SCF tolerance than the default, which moved a test's energy by under 0.2 meV. Where the carrier leaves its orbital on the defect, the difference of the two curves is extended as a straight line. Levels have Kumagai and Oba's correction (Phys. Rev. B 89, 195205), and count from that method's own band edges. The ions beyond the cell are added, as a second vibration that a point charge displaces, to the relaxation energies, Huang–Rhys factors, light, barriers and cross-sections. Cross-sections follow Alkauskas, Yan and Van de Walle (Phys. Rev. B 90, 075202), on each method's anharmonic curves. All take HSE06's electron–phonon coupling with the bands within 26 meV of the edge, uncorrected for the cell's charge, and a point charge's Sommerfeld factor at HSE06's harmonic mean mass. That analysis is by our own code. There is no spin–orbit coupling, dispersion term, vibrational entropy or narrowing of the gap by vibrations.", "lab_check": {"result": "This kind missed most of the marks that were set before it was compared with measurements. Only its levels passed. The figures are HSE06's, mostly for Si, Ge and GaN, and no gate oxide or silicon nitride was checked.", "levels": "Passed in HSE06 and DD-r²SCAN, and missed in the other two. 55 of 57 were found, and missed by 0.13 eV on average (10% of the gap), and by up to 0.67. DD-r²SCAN's missed by 0.13, HISS's by 0.18 and r²SCAN's by 0.28. Differences within a host missed by 0.14 eV, which is 90% of their mean size, though those over 0.2 eV had the right sign in 93% of pairs. The only three in oxides (Ga₂O₃ and ZnO) were all about 0.4 eV too shallow (34 to 71% of their depth). HSE06's gaps of GaN and AlN are 8% too narrow, and the other hybrids' 5 to 16% too wide. Oxides' gaps may be further off.", "relaxation_energies": "Missed. 20 were too large by 0.17 eV on average (53% of the measured mean), as an offset and not a factor, and the other hybrids' were larger still. In GaN about 0.07 eV of that comes from how the measured ones are defined. Changes within a host were good to 28%, and those over 0.1 eV had the right sign in 96% of pairs. Ten phonon energies were 37% too low, largely as they leave out the ions beyond the cell.", "light": "Missed. All 16 energies were too low, by 0.45 eV on average (17%; DD-r²SCAN's missed by 12% and HISS's by 11%) and by up to 1.3 in ZnO, though changes over 0.2 eV within a host all had the right sign. Ten widths in GaN were within 11% on average, but their order was unreliable.", "cross_sections": "Missed badly. 30 of 44 got a value. The 16 that release under three times their relaxation energy were off by a median factor of 10, and by up to 10⁵. The other 14 were off by a median factor of about 6,000, and by up to 10¹⁰ or more, nearly all too low, as were all 7 at attractive centres.", "barriers": "Missed. The cross-sections' own had a value for only 11, which missed by 0.02 eV on average, or as much as their size. Of the 16 classical barriers on the curves, 8 were under 0.1 eV, and the rest were 0.12 to 2.3 eV. So a high barrier or a small cross-section here doesn't show that the real capture is slow."}, "known_error": "A random sample, of 69 levels of 25 defects, was repeated in HSE06 in a cell about twice as large, at one k-point. In gaps over 2 eV the levels moved by 0.3% of the gap on average, the relaxation energies by 1.5% of their mean and the barriers by 5% of theirs. In narrower gaps those were 1.3%, 7% and 27%, the last mostly in a few cases. Cross-sections typically moved under twofold, but at worst by over 10⁵ (in Ge). By the later, fuller set of those repeats, about one in nine distances between the minima, and one in seven Huang–Rhys factors, moved by 10% or more. Searching 26 crossings in all coordinates changed their barriers by about 20% of their mean, and lowered 5 by over 0.1 eV. In a small cell, VASP's HSE06 repeated 172 sums of the two relaxation energies to 0.3% of their mean in the wider gaps, and to 0.5% in the narrower. In one more it ended in another electronic state, and was 55% higher. A barrier that rests on an extended curve is rough. Searching 47 defects again, with three times the random moves, found a state that was over 0.1 eV lower at 5 of their 154 stable charges (3%), all in oxides.", "definitions": "Q is the mass-weighted distance along the straight line from the higher charge's minimum (x = 0) to the lower's (x = 1). A charge's relaxation energy is its energy at the other's structure above its own minimum. Its phonon energy is from the cell's curvature along Q about that minimum, and its Huang–Rhys factor counts the phonons in its relaxation. A barrier on the curves is the least classical energy at which the two states meet, with the carrier at its band's edge. Tunnelling or a crossing off the line can make a real activation energy far lower, and a repulsive centre's field adds to it. Marcus's is (released − λ)²/4λ, for the mean relaxation energy λ, where the two are within twofold. A capture is inverted if it releases more than the final charge's relaxation energy. Light's energies are vertical ones, between the level and that band's edge. They're given where they lie in the gap and both charges keep the carrier on the defect, and don't show that it glows. A width is at half height, for a Gaussian. It takes one vibration along the line for all those in the cell, and so is narrower than they would give wherever soft and stiff ones both take part. A cross-section is for direct capture by many phonons alone, into one final structure, and is the coefficient over √(3kT/m), with the density-of-states mass. It leaves out capture through excited or hydrogen-like states, other vibrations, Auger capture and light, so a real one can be far larger. The carrier is taken to be in its band, though many oxides trap holes by themselves. A host's atom between the sites, with an empty site beside it, has sometimes just swung aside by about 1 Å, with its bonds whole. A small v is a vacancy.", "notes_with_values_in_HSE06_unless_they_name_another_method": ["Some of these results are doubtful; see the notes after them."], "band_gap_eV": {"HSE06": 1.35, "DD-r²SCAN": 1.35, "HISS": 1.72, "r²SCAN": 0.96}, "level_above_valence_band_eV": {"HSE06": 0.66, "DD-r²SCAN": 0.68, "HISS": 0.62, "r²SCAN": 0.57}, "distance_between_the_minima_u½Å": {"HSE06": 2.5, "DD-r²SCAN": 2.27, "HISS": 2.46, "r²SCAN": 2.19}, "longest_move_of_an_atom_Å": {"HSE06": 0.11, "DD-r²SCAN": 0.09, "HISS": 0.11, "r²SCAN": 0.09}, "part_of_each_relaxation_energy_from_ions_beyond_the_cell_eV": 0.01, "states": [{"charge": 0, "net_spin_μB": 2, "structure_in_HSE06": "One Rh lies on a 4-fold site of Ga, with 4 As at 2.38 to 2.42 Å.", "relaxation_energy_eV": {"HSE06": 0.14, "DD-r²SCAN": 0.13, "HISS": 0.17, "r²SCAN": 0.11}, "phonon_energy_meV": {"HSE06": 13, "DD-r²SCAN": 14, "HISS": 15, "r²SCAN": 13}, "Huang_Rhys_factor": {"HSE06": 10.0, "DD-r²SCAN": 8.7, "HISS": 11.0, "r²SCAN": 7.7}}, {"charge": -1, "net_spin_μB": 3, "structure_in_HSE06": "One Rh lies on a 4-fold site of Ga, with 4 As at 2.42 Å.", "relaxation_energy_eV": {"HSE06": 0.15, "DD-r²SCAN": 0.14, "HISS": 0.18, "r²SCAN": 0.12}, "phonon_energy_meV": {"HSE06": 14, "DD-r²SCAN": 14, "HISS": 15, "r²SCAN": 14}, "Huang_Rhys_factor": {"HSE06": 11.0, "DD-r²SCAN": 9.1, "HISS": 11.0, "r²SCAN": 8.1}}], "electron_capture": {"reaction": "Rh_Ga(0) + e⁻ → Rh_Ga(-1)", "centre": "neutral", "energy_released_eV": {"HSE06": 0.69, "DD-r²SCAN": 0.67, "HISS": 1.1, "r²SCAN": 0.38}, "barrier_on_the_curves_eV": {"HSE06": 0.47, "DD-r²SCAN": 0.48, "HISS": 1.14, "r²SCAN": 0.13}, "Marcus's_barrier_eV": {"HSE06": 0.5, "DD-r²SCAN": 0.54, "HISS": 1.24, "r²SCAN": 0.16}, "emitted_light_eV": {"HSE06": 0.54, "DD-r²SCAN": 0.53, "HISS": 0.92, "r²SCAN": 0.26}, "its_width_at_0_K_eV": {"HSE06": 0.12, "DD-r²SCAN": 0.11, "HISS": 0.13, "r²SCAN": 0.11}, "absorbed_light_that_frees_the_carrier_eV": {"HSE06": 0.84, "DD-r²SCAN": 0.8, "HISS": 1.26, "r²SCAN": 0.49}, "doubts_on_the_cross_section": "In HSE06 the capture releases over three times its relaxation energy, where one vibration gives far too little, and other routes usually take over.", "direct_multiphonon_cross_section_at_300_K_cm²": {"HSE06": 4.6e-22, "DD-r²SCAN": 3.5e-22, "HISS": "under 1e-24", "r²SCAN": 4.9e-18}, "in_HSE06": {"coupling_eV_per_u½Å": 0.0046, "coupling_taken_at": "Rh_Ga(0)", "Sommerfeld_factor_at_300_K": 1.0, "coefficient_at_300_K_cm³_per_s": 2.2e-14, "cross_section_cm²": {"150 K": "under 1e-24", "450 K": 2e-20}, "its_activation_energy_near_300_K_eV": 0.26}}, "hole_capture": {"reaction": "Rh_Ga(-1) + h⁺ → Rh_Ga(0)", "centre": "attractive", "energy_released_eV": {"HSE06": 0.66, "DD-r²SCAN": 0.68, "HISS": 0.62, "r²SCAN": 0.57}, "barrier_rests_on_an_extended_curve_in": "HSE06, DD-r²SCAN, HISS and r²SCAN", "barrier_on_the_curves_eV": {"HSE06": 0.48, "DD-r²SCAN": 0.62, "HISS": 0.33, "r²SCAN": 0.51}, "Marcus's_barrier_eV": {"HSE06": 0.44, "DD-r²SCAN": 0.55, "HISS": 0.29, "r²SCAN": 0.46}, "emitted_light_eV": {"HSE06": 0.51, "DD-r²SCAN": 0.55, "HISS": 0.46, "r²SCAN": 0.46}, "absorbed_light_that_frees_the_carrier_eV": {"HSE06": 0.81, "DD-r²SCAN": 0.82, "HISS": 0.8, "r²SCAN": 0.69}, "doubts_on_the_cross_section": "In HSE06 the capture releases over three times its relaxation energy, where one vibration gives far too little, and other routes usually take over. An attractive centre often captures much faster through its hydrogen-like states.", "direct_multiphonon_cross_section_at_300_K_cm²": {"HSE06": 1.2e-19, "DD-r²SCAN": 5.2e-21, "HISS": 6.7e-18, "r²SCAN": 1e-19}, "its_range_among_the_hybrids_in_decades": 3.1, "in_HSE06": {"coupling_eV_per_u½Å": 0.013, "coupling_taken_at": "Rh_Ga(0)", "Sommerfeld_factor_at_300_K": 4.5, "coefficient_at_300_K_cm³_per_s": 1.9e-12, "cross_section_cm²": {"150 K": 3e-22, "450 K": 3.7e-18}, "its_activation_energy_near_300_K_eV": 0.23}}, "agreement_between_methods": {"the_level_lies": {"in the gap's lower half": "HSE06 and HISS", "in the gap's upper half": "DD-r²SCAN and r²SCAN"}, "the_lower_barrier_on_the_curves_is": {"neither, within 0.05 eV or both too high": "HSE06", "the electron's": "DD-r²SCAN and r²SCAN", "the hole's": "HISS"}, "the_electron's_capture_is": {"inverted": "HSE06, DD-r²SCAN, HISS and r²SCAN"}, "the_hole's_capture_is": {"inverted": "HSE06, DD-r²SCAN, HISS and r²SCAN"}, "range_of_λ_among_the_hybrids_as_percent_of_its_mean": 26}, "atoms_in_HSE06": {"orbital_that_takes_the_carrier": "By Löwdin's projections at x = 0.5 and one k-point, which can make like atoms differ, it has 28% on Rh1 (mostly d), 23% on As1 (mostly p), 7% on As2 (mostly p) and 6% on As3 (mostly p), and 8% on the half of the atoms that is furthest from the defect.", "bonds_and_near_distances_that_change_most_Å_from_0_to_-1": ["As1–Ga3 2.488 → 2.436", "Ga1–As2 2.487 → 2.436", "As1–Ga4 2.486 → 2.436", "Ga2–As3 2.485 → 2.436", "As1–Rh1 2.380 → 2.423", "As1–Ga5 2.464 → 2.437"], "columns": "atom | place at x = 0, in Å from the defect's middle | move to x = 1, in Å | moments at x = 0 and 1, in μB | Bader charges likewise", "nearest_atoms": ["Rh1 | 0.00 0.00 0.00 | 0.02 -0.02 -0.03 | 0.95 1.52 | -0.09 -0.03", "As1 | 1.39 -1.39 -1.34 | 0.03 -0.03 -0.10 | 0.04 0.17 | -0.49 -0.63", "As2 | 1.48 1.37 1.30 | -0.06 0.02 0.06 | 0.14 0.17 | -0.59 -0.63", "As3 | -1.37 -1.48 1.31 | -0.02 0.06 0.05 | 0.14 0.17 | -0.59 -0.63", "As4 | -1.38 1.38 -1.44 | 0.00 0.00 0.00 | 0.17 0.16 | -0.63 -0.63", "Ga1 | 0.03 2.78 2.74 | 0.01 0.02 0.04 | 0.00 0.03 | 0.79 0.80", "Ga2 | -2.79 -0.03 2.75 | -0.02 -0.01 0.04 | 0.00 0.03 | 0.80 0.80", "Ga3 | -0.01 -2.82 -2.82 | 0.05 -0.02 -0.04 | 0.01 0.03 | 0.79 0.80", "Ga4 | 2.82 0.01 -2.82 | 0.02 -0.05 -0.04 | 0.01 0.03 | 0.80 0.80", "Ga5 | 2.85 -2.85 -0.01 | -0.01 0.01 -0.06 | 0.02 0.03 | 0.80 0.80"]}, "curves_in_HSE06": {"columns": "x | Q in u½Å | the cell's energy in eV above its own minimum, of Rh_Ga(0) | of Rh_Ga(-1). Brackets mark a point that the curve leaves out, as one charge's electrons are changing their state there or before it, and a dash one that wasn't obtained.", "points": ["-4.55 | -11.38 | 2.587 | (3.729)", "-3.31 | -8.28 | 1.393 | 2.362", "-2.15 | -5.39 | 0.597 | 1.310", "-1.04 | -2.59 | 0.139 | 0.562", "0.00 | 0.00 | 0.000 | 0.138", "0.25 | 0.62 | 0.008 | 0.078", "0.50 | 1.25 | 0.032 | 0.035", "0.75 | 1.87 | 0.073 | 0.009", "1.00 | 2.50 | (0.128) | 0.000", "2.00 | 5.00 | (0.324) | 0.143", "3.04 | 7.61 | (0.854) | 0.605", "4.10 | 10.24 | (1.738) | 1.403", "5.20 | 12.99 | (3.035) | 2.602"]}, "host_crystal": {"primitive_cell_Å": ["2.8340 -2.8341 0.0000", "-2.8340 0.0000 -2.8340", "2.8340 2.8341 0.0000"], "supercell_matrix": [[3, 6, 3], [3, 0, 3], [3, 0, -3]], "nearest_image_Å": 17, "means_over_directions_in_r²SCAN": {"optical_permittivity": 11.67, "static_permittivity": 13.6, "mean_longitudinal_optical_phonon_meV": 36}, "masses_of_one_band_and_valley_in_HSE06": {"electron": {"density_of_states": 0.061, "harmonic_mean": 0.061}, "hole": {"density_of_states": 0.58, "harmonic_mean": 0.13}}}, "notes_on_the_results": {"notes_with_values_in_HSE06_unless_they_name_another_method": ["In the search for starts Rh_Ga(0) had another spin within 0.1 eV, so its spin is undecided.", "In HSE06, DD-r²SCAN, HISS and r²SCAN the carrier changes its orbital on the defect between the minima. The curves keep to one orbital, so barriers beyond that change are less sure.", "In this host bonds that should be equal can come out slightly unequal. "]}, "run_times": ["HSE06 relaxation and search for lower electronic states in our DFT code, 3 runs (216 atoms): 55 to 111 s each on one H100.", "HSE06 in our DFT code: both charges' relaxations, the points of both curves, and the searches for lower electronic states (216 atoms): 669 s on one H100.", "HSE06 relaxation of the perfect supercell, and band edges in the primitive cell, in our DFT code (216 atoms): 17 s on one H200.", "HSE06 electron–phonon couplings with the band edges in our DFT code (216 atoms): 326 s on one H100.", "DD-r²SCAN in our DFT code: both charges' relaxations, the points of both curves, and the searches for lower electronic states (216 atoms): 803 s on one H100.", "DD-r²SCAN relaxation of the perfect supercell, and band edges in the primitive cell, in our DFT code (216 atoms): 23 s on one H100.", "HISS in our DFT code: both charges' relaxations, the points of both curves, and the searches for lower electronic states (216 atoms): 769 s on one H100.", "HISS relaxation of the perfect supercell, and band edges in the primitive cell, in our DFT code (216 atoms): 28 s on one H200.", "r²SCAN in our DFT code: both charges' relaxations, the points of both curves, and the searches for lower electronic states (216 atoms): 4,858 s on 32 vCPUs (AMD EPYC 9755).", "r²SCAN relaxation of the perfect supercell, and band edges in the primitive cell, in our DFT code (216 atoms): 41 s on 32 vCPUs (AMD EPYC)."]}